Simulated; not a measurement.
{"material": "amorphous Be₀.₅Zr₀.₅O₁.₀₉N₀.₂₇ on monolayer WS₂", "family": "amorphous insulators on monolayer channels", "design": {"channel": "WS2", "host": "Zr", "guest": "Be", "share": 0.5, "nitrogen": 0.2}, "what": "one periodic stack of amorphous Be₀.₅Zr₀.₅O₁.₀₉N₀.₂₇ and monolayer WS₂, with two interfaces", "formula": "Be28W12Zr28H8N16O64S24", "method": "A stack is periodic, with one perfect trigonal prismatic sheet of 12 formula units between the two faces of a film of the insulator. The film was melted and quenched alone by the learned potential PET-MAD, with every mass set to 25 u, and four hydrogens on each face, which extra anions balance (two H₂O in an oxide). Restraints kept it within 21 Å, the anions apart, and each hydrogen on an anion near its face. That potential, with D3's dispersion, laid the sheet on the film and set the stack's height. Then r²SCAN+rVV10 relaxed its atoms for up to about eight steps at Γ, and r²SCAN at one other k-point lined up the sheet and the film's middle by the potentials at their atoms. The insulator's edges are medians over 6 cells of the glass alone, which PET-MAD quenched and r²SCAN relaxed. They are from PBE0 with 1/ε∞ of exact exchange, in one snapshot of PET-MAD's zero-point and 300 K vibrations. The sheet is cut from the 2H crystal, as r²SCAN+rVV10 relaxes that. Its edges are the free sheet's in HSE06, each moved as spin–orbit coupling moves r²SCAN's. The code is our DFT code, but for the crystal, the spin–orbit shifts and the glass's ε∞, which are VASP's.", "check_against_measurements": {"summary": "This method failed its check, against 20 barriers for holes by photoemission on MoS₂ and WS₂ of one or more layers. A change of insulator was 1.31 eV off (root mean square), where 0.5 was allowed and predicting no change gives 1.28. The values were 1.0 eV off, and the worst, one each of TiO₂ and ZnO, 2.5 eV. Three changes of channel on silica were 0.95 eV off, against 0.57. Six conduction edges by internal photoemission were from 0.4 eV too low to 1.4 eV too high. These figures are from before hydrogen was tethered to the anions in the melt. The channel's gap, which the barrier for electrons subtracts, is unchecked, as are the density, the permittivity and the bonds.", "properties": {}}, "caveats": ["The barriers rest on the dipoles of the film's faces, which the potential and the assumed amount of hydrogen set, and the standard errors leave that out. The potential feels no long-range field, and nothing keeps a film unpolarised. So a stack's barriers are for the film's middle, between faces whose own can differ by 2 eV. An insulator that is grown on a sheet may meet it quite differently, and its screening of the sheet's gap isn't included.", "A stack has a gap if r²SCAN gives it over 0.3 eV at its one k-point. The others are averaged in, and the mean is unsound if they are the majority.", "By our own rule, a cell is partly crystallised if its cations' strongest Bragg peak is over half a perfect crystal's. Glassy ones have 0.15 to 0.4 of it, and some lie between.", "The hybrid's gaps of these glasses can miss those of real films by about 2 eV either way. Silica's is 9.9 eV against a measured 8.9 (Afanas'ev and Stesmans, 2000).", "The quick quench leaves defects in some films, such as molecules of water, or silicon with under four anions."], "against_photoemission": "This very pair wasn't compared. In the check's ZrO₂ on monolayer WS₂, the barrier for holes is 0.57 eV below one group's measured value. Nitrogen moves the valence edge, and this design may miss by another amount.", "this_stack": {"electron_barrier_ev": 1.897, "hole_barrier_ev": 0.63, "r2scan_gap_at_one_k_point_ev": 1.794}, "mean_of_all_stacks": {"electron_barrier_ev": 1.713, "hole_barrier_ev": 0.813, "percent_with_a_gap": 100.0}, "partly_crystallised": false, "strongest_bragg_peak_of_the_cations": 0.164, "closest_pair_across_without_hydrogen": {"atoms": "S–O", "angstrom": 2.91}, "hydrogens_on_no_anion": 0, "oxygens_with_two_or_more_hydrogens": 0, "quench_ps": 15.0, "structure_from_learned_potential": {"lattice_angstrom": [[10.97, 0.0, 0.0], [-5.485, 9.5, 0.0], [0.0, 0.0, 24.392]], "sites_fractional": [["W", 0.177, 0.6654, 0.0653], ["S", 0.8424, 0.3313, 0.0003], ["S", 0.845, 0.3326, 0.1289], ["W", 0.3443, 0.9991, 0.066], ["S", 0.0114, 0.6655, 0.001], ["S", 0.0104, 0.6654, 0.1291], ["W", 0.1782, 0.1653, 0.0649], ["S", 0.8442, 0.8322, 0.0006], ["S", 0.8441, 0.8323, 0.1291], ["W", 0.3441, 0.4986, 0.065], ["S", 0.0107, 0.1644, 0.0004], ["S", 0.0103, 0.1651, 0.1272], ["W", 0.5124, 0.8327, 0.0662], ["S", 0.1778, 0.4995, 0.0007], ["S", 0.1746, 0.4969, 0.1275], ["W", 0.5107, 0.3326, 0.0653], ["S", 0.1785, 0.999, 0.0013], ["S", 0.1765, 0.9985, 0.1291], ["W", 0.6781, 0.6657, 0.0648], ["S", 0.344, 0.3323, 0.0011], ["S", 0.3435, 0.3325, 0.1296], ["W", 0.8422, 0.9976, 0.0648], ["S", 0.5107, 0.6661, 0.0012], ["S", 0.5114, 0.6638, 0.129], ["W", 0.6772, 0.1652, 0.0654], ["S", 0.3463, 0.8325, 0.003], ["S", 0.3437, 0.8313, 0.1302], ["W", 0.8436, 0.4984, 0.0649], ["S", 0.51, 0.1649, 0.0016], ["S", 0.511, 0.167, 0.1296], ["W", 0.0105, 0.8319, 0.0649], ["S", 0.6769, 0.4984, 0.0009], ["S", 0.6778, 0.4998, 0.1291], ["W", 0.0091, 0.3314, 0.0637], ["S", 0.6762, 0.9984, 0.0012], ["S", 0.6784, 0.9997, 0.13], ["N", 0.3155, 0.7687, 0.2998], ["Zr", 0.5376, 0.1616, 0.7449], ["Zr", 0.8077, 0.5118, 0.5032], ["O", 0.0461, 0.2179, 0.6558], ["Zr", 0.1043, 0.2606, 0.5774], ["Zr", 0.9783, 0.9213, 0.7737], ["Zr", 0.6018, 0.7247, 0.7573], ["Be", 0.6671, 0.7335, 0.6266], ["Zr", 0.4097, 0.2449, 0.2763], ["N", 0.0508, 0.4515, 0.7315], ["Be", 0.6457, 0.5142, 0.2936], ["O", 0.5302, 0.5769, 0.6305], ["N", 0.8959, 0.4246, 0.8387], ["Zr", 0.7167, 0.8796, 0.305], ["Be", 0.0642, 0.6942, 0.4033], ["N", 0.1622, 0.627, 0.3982], ["Zr", 0.609, 0.7353, 0.457], ["O", 0.5457, 0.7472, 0.26], ["O", 0.8877, 0.3805, 0.4639], ["N", 0.7512, 0.2101, 0.7618], ["O", 0.7617, 0.6868, 0.2893], ["N", 0.3985, 0.7512, 0.6084], ["N", 0.26, 0.866, 0.8843], ["N", 0.6118, 0.3812, 0.5538], ["O", 0.4106, 0.0597, 0.2514], ["O", 0.4339, 0.6836, 0.8058], ["Be", 0.6036, 0.4374, 0.42], ["O", 0.3199, 0.562, 0.2321], ["Zr", 0.5507, 0.9192, 0.6536], ["Be", 0.5466, 0.2486, 0.5087], ["N", 0.3227, 0.5414, 0.6979], ["O", 0.567, 0.9646, 0.8489], ["Be", 0.4642, 0.5843, 0.2499], ["O", 0.8856, 0.9972, 0.2631], ["Zr", 0.0696, 0.1468, 0.294], ["O", 0.4795, 0.4821, 0.2895], ["O", 0.6894, 0.5927, 0.4528], ["O", 0.5062, 0.6216, 0.5238], ["Be", 0.7785, 0.4505, 0.6849], ["Be", 0.3747, 0.5883, 0.6326], ["Zr", 0.4286, 0.9643, 0.3265], ["O", 0.0027, 0.2134, 0.4845], ["N", 0.7756, 0.8557, 0.7994], ["O", 0.1749, 0.0699, 0.5736], ["O", 0.0284, 0.7608, 0.3521], ["Be", 0.2054, 0.6302, 0.3323], ["Zr", 0.3916, 0.8541, 0.8106], ["O", 0.2722, 0.452, 0.5945], ["Zr", 0.9789, 0.7244, 0.6358], ["O", 0.7107, 0.1119, 0.428], ["Zr", 0.8993, 0.9857, 0.6564], ["O", 0.0076, 0.7693, 0.7994], ["Zr", 0.4514, 0.4361, 0.5651], ["O", 0.3503, 0.0103, 0.7863], ["Zr", 0.3454, 0.465, 0.364], ["N", 0.9246, 0.5896, 0.5689], ["Be", 0.2438, 0.732, 0.6162], ["O", 0.15, 0.0976, 0.8058], ["O", 0.5982, 0.1372, 0.5398], ["O", 0.4377, 0.6637, 0.4016], ["O", 0.0619, 0.3027, 0.2398], ["O", 0.7278, 0.1127, 0.6433], ["O", 0.6824, 0.4857, 0.3582], ["O", 0.1974, 0.8464, 0.6254], ["O", 0.9206, 0.0515, 0.5776], ["N", 0.6093, 0.2969, 0.4456], ["Zr", 0.5339, 0.0209, 0.4712], ["O", 0.8898, 0.5978, 0.7049], ["Be", 0.9689, 0.3138, 0.8484], ["Zr", 0.7526, 0.0414, 0.8084], ["O", 0.9292, 0.1684, 0.3661], ["O", 0.6751, 0.8311, 0.6828], ["Be", 0.7409, 0.3108, 0.8109], ["Be", 0.7645, 0.1449, 0.3631], ["O", 0.3465, 0.1793, 0.7223], ["Be", 0.2781, 0.0989, 0.7763], ["O", 0.1507, 0.1086, 0.4503], ["Be", 0.1626, 0.5195, 0.6804], ["Be", 0.5032, 0.7615, 0.5556], ["Zr", 0.0353, 0.4068, 0.3902], ["O", 0.5092, 0.2068, 0.3427], ["O", 0.8289, 0.7745, 0.6217], ["O", 0.2727, 0.0034, 0.3601], ["O", 0.9414, 0.6604, 0.4424], ["Zr", 0.424, 0.4028, 0.703], ["Zr", 0.6364, 0.2437, 0.613], ["O", 0.2129, 0.1519, 0.244], ["Zr", 0.826, 0.6878, 0.3802], ["Zr", 0.2454, 0.5102, 0.7772], ["O", 0.4103, 0.8962, 0.4081], ["Zr", 0.8976, 0.2552, 0.7009], ["O", 0.7994, 0.9056, 0.4867], ["O", 0.5208, 0.8467, 0.4973], ["N", 0.1672, 0.4613, 0.3224], ["Be", 0.7939, 0.9367, 0.5485], ["O", 0.8934, 0.0738, 0.7345], ["O", 0.3737, 0.2828, 0.6287], ["Zr", 0.3733, 0.185, 0.4101], ["O", 0.5164, 0.9231, 0.7371], ["N", 0.6393, 0.3758, 0.2642], ["Be", 0.1809, 0.4492, 0.2572], ["O", 0.1942, 0.6678, 0.8024], ["O", 0.8707, 0.1623, 0.8643], ["O", 0.6186, 0.3418, 0.6877], ["Be", 0.6755, 0.3369, 0.3294], ["O", 0.4438, 0.3972, 0.4172], ["O", 0.3753, 0.1139, 0.4901], ["Be", 0.9766, 0.48, 0.5985], ["O", 0.466, 0.0691, 0.6506], ["Zr", 0.9371, 0.0359, 0.4255], ["Be", 0.168, 0.2655, 0.4671], ["O", 0.2715, 0.2919, 0.5175], ["O", 0.7964, 0.3104, 0.3601], ["O", 0.3131, 0.3626, 0.7765], ["O", 0.0297, 0.9978, 0.3556], ["Be", 0.2378, 0.1226, 0.5146], ["O", 0.6582, 0.8495, 0.5838], ["O", 0.9865, 0.3593, 0.5628], ["O", 0.841, 0.3812, 0.6446], ["Be", 0.1841, 0.255, 0.8101], ["Be", 0.9438, 0.3099, 0.5045], ["O", 0.1162, 0.5852, 0.6338], ["O", 0.1899, 0.3784, 0.4221], ["N", 0.0492, 0.9428, 0.6885], ["O", 0.1167, 0.3421, 0.8312], ["O", 0.5941, 0.5492, 0.7419], ["Be", 0.3856, 0.7152, 0.2572], ["Zr", 0.2545, 0.0564, 0.6451], ["N", 0.7549, 0.8308, 0.3847], ["O", 0.28, 0.2542, 0.3402], ["Be", 0.7431, 0.2808, 0.4257], ["O", 0.5921, 0.2876, 0.8067], ["Be", 0.1153, 0.922, 0.3534], ["Be", 0.3352, 0.7301, 0.4073], ["O", 0.6475, 0.0175, 0.3244], ["Zr", 0.9947, 0.5852, 0.7777], ["H", 0.6887, 0.376, 0.229], ["H", 0.3454, 0.0011, 0.2236], ["H", 0.8335, 0.7114, 0.2618], ["H", 0.0452, 0.2675, 0.2025], ["H", 0.8837, 0.4655, 0.8746], ["H", 0.2267, 0.789, 0.913], ["H", 0.3118, 0.9594, 0.9044], ["H", 0.1728, 0.8587, 0.8662]]}, "structure_after_r2scan": {"lattice_angstrom": [[10.97, 0.0, 0.0], [-5.485, 9.5, 0.0], [0.0, 0.0, 24.392]], "sites_fractional": [["W", 0.2119, 0.6494, 0.0581], ["S", 0.8774, 0.3157, 0.9929], ["S", 0.8783, 0.3156, 0.1218], ["W", 0.3791, 0.9831, 0.059], ["S", 0.0453, 0.6503, 0.9939], ["S", 0.045, 0.6485, 0.1226], ["W", 0.2123, 0.1506, 0.0593], ["S", 0.879, 0.8161, 0.9939], ["S", 0.8779, 0.8161, 0.123], ["W", 0.3787, 0.4829, 0.058], ["S", 0.0456, 0.1483, 0.9935], ["S", 0.0439, 0.1496, 0.122], ["W", 0.546, 0.8162, 0.0586], ["S", 0.2125, 0.4835, 0.993], ["S", 0.2098, 0.481, 0.1209], ["W", 0.5454, 0.3161, 0.0583], ["S", 0.2118, 0.9846, 0.9957], ["S", 0.212, 0.9829, 0.1235], ["W", 0.7122, 0.6495, 0.0582], ["S", 0.3783, 0.3157, 0.9942], ["S", 0.3798, 0.3177, 0.1233], ["W", 0.8779, 0.9823, 0.0581], ["S", 0.5457, 0.6499, 0.9938], ["S", 0.5454, 0.6485, 0.1228], ["W", 0.7116, 0.1488, 0.0576], ["S", 0.38, 0.8169, 0.9944], ["S", 0.3785, 0.8153, 0.1231], ["W", 0.8785, 0.4825, 0.0578], ["S", 0.5442, 0.1489, 0.9937], ["S", 0.5467, 0.1501, 0.1227], ["W", 0.0449, 0.8162, 0.0589], ["S", 0.7114, 0.4826, 0.9936], ["S", 0.7129, 0.483, 0.1223], ["W", 0.0443, 0.3156, 0.0568], ["S", 0.7116, 0.9818, 0.9934], ["S", 0.7122, 0.9834, 0.1227], ["N", 0.3101, 0.775, 0.299], ["Zr", 0.5322, 0.1839, 0.7511], ["Zr", 0.8042, 0.52, 0.5053], ["O", 0.0329, 0.221, 0.6582], ["Zr", 0.0918, 0.2621, 0.5793], ["Zr", 0.9613, 0.9177, 0.777], ["Zr", 0.5808, 0.7265, 0.7586], ["Be", 0.6607, 0.7381, 0.6284], ["Zr", 0.4017, 0.2495, 0.2799], ["N", 0.0369, 0.4497, 0.7342], ["Be", 0.6378, 0.5204, 0.2961], ["O", 0.5221, 0.5816, 0.6321], ["N", 0.89, 0.4227, 0.8427], ["Zr", 0.7107, 0.888, 0.3065], ["Be", 0.0579, 0.7016, 0.4039], ["N", 0.1548, 0.633, 0.3977], ["Zr", 0.6006, 0.742, 0.4591], ["O", 0.5421, 0.7554, 0.2598], ["O", 0.8799, 0.386, 0.4653], ["N", 0.735, 0.2082, 0.7648], ["O", 0.7531, 0.692, 0.2913], ["N", 0.3893, 0.7515, 0.6103], ["N", 0.2447, 0.8729, 0.8798], ["N", 0.6096, 0.3912, 0.5544], ["O", 0.4047, 0.0669, 0.2523], ["O", 0.417, 0.677, 0.8121], ["Be", 0.596, 0.4427, 0.4225], ["O", 0.3175, 0.5691, 0.2317], ["Zr", 0.5427, 0.9199, 0.6555], ["Be", 0.5419, 0.2556, 0.5107], ["N", 0.3139, 0.5488, 0.7018], ["O", 0.5529, 0.9651, 0.8506], ["Be", 0.46, 0.5922, 0.2527], ["O", 0.8795, 0.0045, 0.2642], ["Zr", 0.0634, 0.154, 0.295], ["O", 0.4723, 0.4902, 0.293], ["O", 0.6823, 0.5994, 0.4542], ["O", 0.4958, 0.6249, 0.5251], ["Be", 0.7735, 0.4571, 0.6859], ["Be", 0.3659, 0.5914, 0.6356], ["Zr", 0.4203, 0.9686, 0.3282], ["O", 0.9934, 0.2178, 0.4867], ["N", 0.7575, 0.8522, 0.8014], ["O", 0.169, 0.0779, 0.577], ["O", 0.0203, 0.7677, 0.3534], ["Be", 0.2004, 0.6364, 0.3321], ["Zr", 0.3804, 0.8521, 0.8102], ["O", 0.2654, 0.445, 0.6019], ["Zr", 0.9733, 0.7306, 0.6379], ["O", 0.7039, 0.1183, 0.4301], ["Zr", 0.8924, 0.9882, 0.6592], ["O", 0.9932, 0.7682, 0.8038], ["Zr", 0.4449, 0.4399, 0.5667], ["O", 0.3435, 0.012, 0.7831], ["Zr", 0.3358, 0.4691, 0.3668], ["N", 0.9201, 0.5967, 0.5706], ["Be", 0.2353, 0.734, 0.6187], ["O", 0.139, 0.0942, 0.8072], ["O", 0.5849, 0.1429, 0.5428], ["O", 0.429, 0.6691, 0.4032], ["O", 0.0638, 0.31, 0.2369], ["O", 0.7161, 0.1161, 0.6448], ["O", 0.6743, 0.4904, 0.3604], ["O", 0.1912, 0.8504, 0.6271], ["O", 0.9115, 0.0544, 0.58], ["N", 0.5985, 0.2984, 0.4469], ["Zr", 0.5263, 0.0282, 0.4735], ["O", 0.8834, 0.6029, 0.7067], ["Be", 0.9591, 0.3107, 0.8519], ["Zr", 0.7379, 0.0381, 0.8106], ["O", 0.9198, 0.1738, 0.3669], ["O", 0.6722, 0.834, 0.684], ["Be", 0.735, 0.3098, 0.8162], ["Be", 0.7565, 0.1514, 0.3647], ["O", 0.3347, 0.1848, 0.7232], ["Be", 0.2608, 0.092, 0.774], ["O", 0.142, 0.1159, 0.4512], ["Be", 0.1524, 0.5231, 0.6841], ["Be", 0.4938, 0.7638, 0.5572], ["Zr", 0.0257, 0.4138, 0.3904], ["O", 0.5017, 0.2122, 0.3453], ["O", 0.8231, 0.7792, 0.6225], ["O", 0.2646, 0.0107, 0.3603], ["O", 0.9362, 0.6671, 0.4437], ["Zr", 0.4099, 0.4084, 0.7033], ["Zr", 0.6185, 0.2483, 0.6167], ["O", 0.2068, 0.1559, 0.2456], ["Zr", 0.8181, 0.6933, 0.3823], ["Zr", 0.2316, 0.5072, 0.7812], ["O", 0.4024, 0.9021, 0.4097], ["Zr", 0.883, 0.2544, 0.7025], ["O", 0.7912, 0.9123, 0.4885], ["O", 0.512, 0.8527, 0.4994], ["N", 0.16, 0.4662, 0.3223], ["Be", 0.7848, 0.9408, 0.5505], ["O", 0.8808, 0.0749, 0.7373], ["O", 0.3893, 0.2839, 0.6287], ["Zr", 0.3642, 0.1901, 0.4126], ["O", 0.5067, 0.8952, 0.7393], ["N", 0.6301, 0.3823, 0.2663], ["Be", 0.1785, 0.4559, 0.2572], ["O", 0.1813, 0.67, 0.8021], ["O", 0.8578, 0.1579, 0.8668], ["O", 0.6151, 0.3504, 0.693], ["Be", 0.6666, 0.3427, 0.332], ["O", 0.436, 0.4022, 0.4191], ["O", 0.3648, 0.1184, 0.4921], ["Be", 0.9679, 0.4841, 0.6008], ["O", 0.4573, 0.0686, 0.6559], ["Zr", 0.9287, 0.0428, 0.4272], ["Be", 0.158, 0.2705, 0.4688], ["O", 0.2619, 0.2973, 0.5194], ["O", 0.7886, 0.3167, 0.3616], ["O", 0.2979, 0.3607, 0.7769], ["O", 0.0222, 0.0055, 0.3566], ["Be", 0.2319, 0.13, 0.5179], ["O", 0.6488, 0.8517, 0.5852], ["O", 0.9809, 0.3667, 0.5643], ["O", 0.8293, 0.3845, 0.6452], ["Be", 0.1725, 0.2516, 0.8116], ["Be", 0.9362, 0.3162, 0.5061], ["O", 0.1076, 0.5879, 0.637], ["O", 0.1793, 0.3847, 0.4238], ["N", 0.0424, 0.9466, 0.6922], ["O", 0.1071, 0.3386, 0.8358], ["O", 0.5752, 0.5507, 0.7428], ["Be", 0.3824, 0.7227, 0.2568], ["Zr", 0.2515, 0.0599, 0.6473], ["N", 0.7472, 0.8372, 0.3861], ["O", 0.2699, 0.2593, 0.342], ["Be", 0.7348, 0.2855, 0.4276], ["O", 0.5899, 0.2989, 0.8152], ["Be", 0.1067, 0.9287, 0.3539], ["Be", 0.3277, 0.736, 0.4085], ["O", 0.6394, 0.0246, 0.3261], ["Zr", 0.9814, 0.584, 0.7805], ["H", 0.6809, 0.3795, 0.2321], ["H", 0.3309, 0.0087, 0.2269], ["H", 0.8259, 0.7188, 0.2641], ["H", 0.063, 0.2802, 0.1996], ["H", 0.8763, 0.4622, 0.8786], ["H", 0.2157, 0.8057, 0.912], ["H", 0.2902, 0.9724, 0.8948], ["H", 0.1536, 0.8522, 0.86]]}, "definitions": "The barrier for holes is the channel's valence edge less the insulator's, and that for electrons is the insulator's conduction edge less the channel's. By our own rule, the glass's valence edge passes over one filled level for every 20 anions, which in oxides usually puts it 0.2 to 0.7 eV under the highest, and with nitrogen can put it further. Its conduction edge passes over up to as many empty levels that are spread over fewer than ten atoms.", "run_times": ["r²SCAN and HSE06 on the channel in our DFT code, 2 runs (3 to 12 atoms): 22 to 28 s each on 16 vCPUs (AMD EPYC, Intel Xeon).", "melt, quench and vibrations of the glass with PET-MAD, 6 runs (118 atoms): 1,727 to 2,788 s each on 4 vCPUs (AMD EPYC).", "r²SCAN relaxation of the glass in our DFT code, 6 runs (118 atoms): 115 to 285 s each on 16 vCPUs (AMD EPYC, Intel Xeon).", "levels of the glass in our DFT code, once with HSE06 and twice with dielectric-dependent PBE0, 6 runs (118 atoms): 166 to 316 s each on 16 vCPUs (AMD EPYC, Intel Xeon).", "melt and quench of the film with PET-MAD, 16 runs (144 atoms): 1,504 to 3,617 s each on 4 vCPUs (AMD EPYC, Intel Xeon).", "relaxation of the sheet on the film with PET-MAD and D3, 16 runs (180 atoms): 311 to 709 s each on 4 vCPUs (AMD EPYC, Intel Xeon).", "r²SCAN+rVV10 relaxation of the stack in our DFT code, 16 runs (180 atoms): 58 to 144 s each on 16 vCPUs (AMD EPYC, Intel Xeon)."]}